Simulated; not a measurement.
{"formula": "ScInCrF6", "space_group": "C2", "property": "piezoelectric response", "method": {"name": "r²SCAN+U (U = 1 eV on Cr), from the Berry phases and stresses of strained cells, the Born charges and the vibrations at Γ, at 0 K, with those charges from Berry phases, and with the electronic permittivity in HSE06, in its magnetic order", "program": "dft", "known_error": "In our tests of r²SCAN on three crystals like wurtzite, d₃₃ was 2 to 20% from the measured one, and a soft crystal's coefficients, or those whose electrons' and atoms' parts largely cancel, can be much further off; none of those tests was on a magnet."}, "notes": ["Perturbation theory here doesn't take r²SCAN with spin, so the electronic permittivity, on which k² and g rest in part, is HSE06's. In our tests HSE06's electronic permittivity was 5% below the measured one in MnO, and 7 to 25% below PBEsol+U's in four oxides.", "The coefficients are the independent ones of one domain, in Voigt's notation, with x along a and y in the plane of a and b. e is for a held strain, and d for a free crystal. Both change sign in the inverted crystal.", "The remaining notes are on the crystal's structure and ground state.", "In our tests on five chlorides and bromides, the gap in r²SCAN with a U was up to 1.5 eV too narrow. We have tested no fluoride, whose gap may be several eV too narrow.", "r²SCAN+U can choose the wrong magnetic order, or give one to a crystal that really has none."], "caution": "The crystal's structure or ground state is in some doubt; see the notes after the results.", "values": {"largest_longitudinal_e_C_per_m2": 0.5, "largest_longitudinal_d_pC_per_N": 14.0, "largest_shear_d_pC_per_N": 31.6, "size_of_hydrostatic_d_pC_per_N": 13.0, "largest_longitudinal_g_mV_m_per_N": 150, "largest_thickness_coupling_k2_percent": 6.1, "largest_shear_thickness_coupling_k2_percent": null, "largest_clamped_film_e31f_C_per_m2": 0.35, "largest_harvesting_figure_GPa": 1.2, "e_C_per_m2": {"e14": -0.1, "e16": -0.06, "e21": 0.29, "e22": 0.5, "e23": 0.25, "e25": 0.08, "e34": 0.14, "e36": 0.15}, "d_pC_per_N": {"d14": -12.0, "d16": -9.2, "d21": -3.2, "d22": 10.8, "d23": 5.4, "d25": 16.4, "d34": 19.4, "d36": 21.1}, "elastic_constants_GPa": {"C11": 47.4, "C12": 27.8, "C13": 16.4, "C22": 53.3, "C23": 17.3, "C33": 23.6, "C44": 10.4, "C55": 8.9, "C66": 10.0, "C15": 3.0, "C25": -4.9, "C35": -0.5, "C46": -2.9}}, "structure": {"cell": {"a": 5.813, "b": 9.477, "c": 5.778, "beta": 91.19}, "sites": [["Sc", "2a", 0, 0, 0], ["In", "2b", 0, 0.6815, 0.5], ["Cr", "2a", 0, 0.3354, 0], ["F", "4c", 0.1276, 0.1732, 0.1802], ["F", "4c", 0.1447, 0.8662, 0.2223], ["F", "4c", 0.1945, 0.4795, 0.1631]], "relaxed_in": "r²SCAN+U (U = 1 eV on Cr)", "starting_structure": "a calculated one from the Alexandria database"}, "ground_state": {"method": "r²SCAN+U", "program": "dft", "energy_above_hull_meV_per_atom": 119, "magnetic_order": "ferromagnetic", "kind_of_order_is_decided_in_this_method": false}, "notes_on_the_results": {"notes": ["The longitudinal e is largest in size along b, at +0.50 C/m². Of that, −0.14 comes from the electrons with the atoms held, and +0.64 from the atoms' shifts, to which the vibration at 68 cm⁻¹ (62% In and 24% F, by kinetic energy) gives +0.70.", "A plate's most nearly longitudinal thickness vibration has a coupling k² of up to 6.1%, with the plate's normal along b. Along it, the static permittivity with the cell held is 8.3, and the stiffness against stretching is 53 GPa. A shear thickness vibration's k² is too unsure to count as a result, since a small error in the forces would change it by more than a quarter.", "In a film that its substrate holds in the plane, the transverse coefficient e₃₁,f, which is the charge on its faces for a stretch in the plane, is up to 0.35 C/m² in size, with the film's normal along (x, y, z) = (−0.63, 0.53, 0.56). With that normal, e₃₁,f is +0.35 C/m² for a stretch along (x, y, z) = (0.76, 0.57, 0.31), against +0.02 for one across that. Of the +0.35, +0.07 comes from the electrons with the atoms held, and +0.28 from the atoms' shifts, to which the vibration at 409 cm⁻¹ (71% F, 17% Sc and 12% Cr, by kinetic energy) gives +0.18. The harvesting figure e₃₁,f²/ε is up to 1.2 GPa, with the normal along (x, y, z) = (−0.66, 0.60, 0.46), where e₃₁,f is 0.34 C/m² in size and the film's relative permittivity is 11.2.", "In size, the largest longitudinal d is 14.0 pC/N, along (x, y, z) = (0.20, 0.73, 0.65). The largest voltage coefficient g of a plate with electrodes on its faces, which is d over the free crystal's permittivity, both along its normal, is 150 mV m/N, along (x, y, z) = (0.22, 0.83, 0.52). The largest shear coefficient of any cut is 31.6 pC/N in size, with the field along (x, y, z) = (−0.59, 0.00, 0.81), and the shear in the plane normal to the field. The hydrostatic coefficient, which is the polarisation that an equal pressure on all sides gives, is 13.0 pC/N in size. The least principal strain coefficient for a field along the polar axis is too unsure to count as a result, since a small error in the forces would change it by more than a quarter. The smaller entries of d are as uncertain, though the largest is firm.", "Those oversensitive figures came out as follows: the shear k² 4.3% and the least principal strain coefficient −8.1 pC/N.", "For comparison, the crystal was relaxed again and calculated wholly in PBEsol, with a U of 2.8 eV on Cr. Its volume there is 1.0% smaller. Its gap on the k-mesh is then 2.69 eV. That gives a largest longitudinal e of 0.46 C/m² and d of 11.8 pC/N. That relaxation, and any run in PBEsol with phonons or Berry phases, count in this record's times, but not in its values.", "The remaining notes are on the crystal's structure and ground state.", "The magnetic order is undecided, since the lowest states are too close to rank with confidence."]}, "run_times": {"this_property": ["r²SCAN+U finite-difference Γ-point phonons with their ground state (9 atoms, 90 k-points, spin-polarised): 4.3 min on 16 vCPUs (Intel Xeon).", "r²SCAN+U single point with Berry-phase polarisation, 12 runs (9 atoms, spin-polarised): from 32 s (180 k-points) to 38 s (5×5×5 k-mesh) on 4 vCPUs (Intel Xeon), summing to 7.1 min.", "r²SCAN+U single point with Berry-phase polarisation, 28 runs (9 atoms, spin-polarised): from 14 s to 34 s (both of those: 180 k-points) on 16 vCPUs, summing to 11 min.", "HSE06 single point (9 atoms, 36 k-points, spin-polarised): 2.1 min on 16 vCPUs (Intel Xeon).", "HSE06 DFPT permittivity and Born charges with their ground state (9 atoms, 36 k-points, further k-points of its own for the field's response, spin-polarised): 4.9 min on 16 vCPUs (Intel Xeon).", "PBEsol+U single point, 4 runs (9 atoms, spin-polarised): from 8 s (32 k-points, light settings) to 14 s (60 k-points) on 4 vCPUs (Intel Xeon), summing to 42 s.", "PBEsol+U search for the lowest filling of the orbitals, 2 runs (9 atoms, 3×3×3 k-mesh, spin-polarised, light settings): 8 to 16 s each on 4 vCPUs (Intel Xeon).", "PBEsol+U relaxation (9 atoms, 60 k-points, spin-polarised, 7 steps): 32 s on 4 vCPUs (Intel Xeon).", "PBEsol+U relaxation (9 atoms, 240 k-points, spin-polarised, 2 steps): 13 s on 16 vCPUs (Intel Xeon).", "PBEsol+U single point with band energies (9 atoms, 240 k-points, bands at 114 k-points, spin-polarised): 27 s on 16 vCPUs (Intel Xeon).", "PBEsol+U single point with band energies, 2 runs (9 atoms, 240 k-points, spin-polarised): 33 s (bands at 25 k-points) and 39 s (bands at 43 k-points) on 4 vCPUs (Intel Xeon).", "PBEsol+U DFPT Γ-point phonons, permittivity and Born charges with their ground state (9 atoms, 90 k-points, further k-points of its own for the field's response, spin-polarised): 43 s on 16 vCPUs (AMD EPYC).", "PBEsol+U single point with Berry-phase polarisation, 9 runs (9 atoms, 5×5×5 k-mesh, spin-polarised): 20 to 30 s each on 4 vCPUs (Intel Xeon), summing to 3.7 min.", "Together these used 7.2 vCPU-hours."]}}